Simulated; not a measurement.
{"formula": "MgZn2(AsO4)2", "space_group": "P2_1/c", "property": "band gap", "method": {"name": "HSE06, without phonons or spin–orbit coupling, but for the values that name the coupling", "program": "dft"}, "notes": ["HSE06's band edges were sought on its k-mesh, at points where the ground state's bands lie at or near their edges, and where its own levels pointed to a narrower gap. So a place that symmetry doesn't fix is usually taken from those bands, and is only rough.", "Coordinates of k are in the reciprocal axes of the conventional cell."], "values": {"band_gap_eV": 4.89, "gap_type": "indirect", "valence_top_at": "near k = (0.32, 0, −0.23)", "conduction_bottom_at": "Γ", "least_direct_gap_eV": 5.02, "least_direct_gap_at": "Γ", "band_gap_with_spin_orbit_eV": 4.88}, "structure": {"cell": {"a": 5.296, "b": 8.401, "c": 8.871, "beta": 119.76}, "sites": [["Mg", "2a", 0, 0, 0], ["Zn", "4e", 0.0175, 0.1388, 0.6127], ["As", "4e", 0.3536, 0.6939, 0.3062], ["O", "4e", 0.1762, 0.6278, 0.7436], ["O", "4e", 0.2132, 0.5668, 0.1357], ["O", "4e", 0.2753, 0.6365, 0.4595], ["O", "4e", 0.2847, 0.1982, 0.1155]], "relaxed_in": "r²SCAN", "starting_structure": "a calculated one from the Materials Project"}, "ground_state": {"method": "r²SCAN", "program": "dft", "energy_above_hull_meV_per_atom": 0, "band_gap_eV": 3.58, "magnetic_order": "none"}, "notes_on_the_results": {"notes": ["The gap with spin–orbit coupling is HSE06's, less the 0.01 eV that the coupling takes from the gap in r²SCAN on this structure."], "on_the_method": {"known_error": "In our tests on crystals other than halides to which it gave 4 to 6 eV, HSE06 missed 14 measured band gaps by 0.4 eV on average, nearly always too narrow, and 28 edges of absorption by as much, either way."}}, "run_times": {"this_property": ["HSE06 single point with band energies (26 atoms, 20 k-points, bands at 8 k-points): 43 s on 16 vCPUs (AMD EPYC).", "r²SCAN+SOC single point with band energies (26 atoms, 36 k-points, with a search for the band edges over many further k-points): 25 s on 16 vCPUs (AMD EPYC).", "Together these used 18 vCPU-minutes.", "Of these, the runs added for a study of the band edges with spin–orbit coupling (methods run: r²SCAN+SOC) used 6.7 vCPU-minutes.", "A calculation may also rest on runs that weren't added for it."]}}